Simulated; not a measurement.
{"formula": "AcSbOS2", "space_group": "P4/nmm", "property": "Mössbauer parameters", "of": {"nucleus": "121Sb"}, "method": {"name": "r²SCAN+rVV10", "program": "dft", "known_error": "In our tests its isomer shifts missed 16 measured ones by 0.5 mm/s on average, and its quadrupole couplings missed 83 measured ones of various elements, three of them Sb's, by 10% in the median."}, "notes": ["The parameters are for atoms at rest. Velocities are for the γ ray of 37.13 keV. The coupling is eQVzz, for the ground level's tabulated quadrupole moment Q of −543 mb (Stone, IAEA, INDC(NDS)-0833, 2021).", "The isomer shift is against InSb, from the density at the nucleus by a straight line that is fitted to the measured shifts of 16 sites. In our tests that line put InSb itself at +0.47 mm/s, and not at zero. How well it ranks similar crystals hasn't been tested.", "Spin–orbit coupling is left out, which can move the gradients at and beside Sb. In our tests it moved some heavy elements' by next to nothing, and Bi's in Bi₂Se₃ by over half."], "caution": "The crystal's structure or ground state is in some doubt; see the notes after the results.", "structure": {"origin_choice": 2, "cell": {"a": 4.066, "c": 13.899}, "sites": [["Ac", "2c", 0.25, 0.25, 0.0972], ["Sb", "2c", 0.25, 0.25, 0.6279], ["O", "2a", 0.75, 0.25, 0], ["S", "2c", 0.25, 0.25, 0.383], ["S", "2c", 0.25, 0.25, 0.7988]], "relaxed_in": "r²SCAN+rVV10", "starting_structure": "a calculated one from the Alexandria database"}, "values": {"sites": {"Sb": {"isomer_shift_mm_per_s": -6.2, "quadrupole_coupling_mm_per_s": 12.43, "Vzz_1e21_V_per_m2": -28.4, "asymmetry": 0, "Vzz_axis": "along c (towards a neighbouring S)"}}}, "ground_state": {"method": "r²SCAN+rVV10", "program": "dft", "energy_above_hull_meV_per_atom": 16, "magnetic_order": "none"}, "notes_on_the_results": {"notes": ["By Löwdin's projections, Sb's valence shell holds 1.86 s and 2.34 p electrons, of which the p orbital along the axis of Vzz holds 0.85 electrons, and the two across it 0.74 each on average. These counts move charge from anions to cations, so they compare only between sites with like neighbours, and to about 0.03 electron. In our tests an imbalance of under 0.2 electron followed the gradient poorly. In a few test crystals an s electron was worth about −19 mm/s of shift, and a p electron +1.", "The remaining notes are on the crystal's structure and ground state.", "In r²SCAN+rVV10, a gap as narrow as this crystal's is often half the real one, or less."]}, "run_times": {"this_property": ["r²SCAN+rVV10 single point with electric field gradients (10 atoms, 243 k-points): 35 s on 4 vCPUs (Intel Xeon).", "r²SCAN+rVV10 single point (10 atoms, 243 k-points): 49 s on 4 vCPUs (Intel Xeon).", "Together these used 5.6 vCPU-minutes."]}}